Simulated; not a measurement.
{"material": "amorphous Al₅₆Hf₄₄ oxide", "family": "amorphous high-κ oxides", "design": {"base": "Al", "second": "Hf", "second_percent": 44, "third": null, "third_percent": 0, "fourth": null, "fourth_percent": 0, "nitrogen": 0}, "nominal_atomic_percent": {"Al": 20.59, "Hf": 16.18, "O": 63.24}, "method": "One cell of this glass, which learned potentials quenched from the melt and DFT then relaxed. One cell's values scatter about the glass's. Springs kept the hot anions from pairing. So fast a quench leaves more disorder than a real glass has, and the composition may really crystallise or unmix. VASP then calculated the cells in r²SCAN+rVV10 at one k-point, without spin. A cell counts as relaxed if no force is over 0.15 eV/Å. A learned potential proposes how the ions follow a strain or a field, and directions in which it slides are pinned. That can leave one cell's modulus a fifth too high. The moduli are Voigt's averages, an upper bound. Neighbours are counted within 1.32 times the cation's usual distance to its three nearest anions, and their means are over the cations. The mean bond length averages each kind of bond's median. The formation energy is from the elements' crystals and molecules, whose runs had their own cutoff and k-meshes, with no correction. The electrons' responses are plain r²SCAN's. The spectrum is of independent electrons on a finer mesh, with the empty bands raised by HSE06's shift. Tauc's line is fitted where α is 30,000 to 200,000 per cm, and no gap is given where it ends well below the cells' lowest transitions. The index is at 633 nm, from ε∞ in a finite field, with that spectrum's dispersion.", "check_against_measurements": {"summary": "Against measurements on dense films and bulk glasses of oxides and oxynitrides, this method's mean error, and its root-mean-square error in a change, were: density 1% low and 5% (45 cases); Young's modulus 18% low and 21% (29 cases); index 1% high and 3% (34 cases); dielectric constant κ 3% low and 37% (76 cases); Tauc gap 13% low and 23% (31 cases, and 1 with no value). Over amorphous materials of all sorts, they were 1% high and 2% for 50 bond lengths, and 1% high and 13% for 53 coordination numbers. No formation energy or thermal conductivity was compared.", "properties": {"density": {"bar": "met", "least_change_taken_as_resolved": "12%"}, "Young's modulus": {"bar": "missed, with an error in a change of 21% (23% among films), against a bar of 11% and 64% for predicting no change", "least_change_taken_as_resolved": "26%"}, "refractive index": {"bar": "missed, with an error in a change of 4.1% among films, against a bar of 3.5% and 19% for predicting no change", "least_change_taken_as_resolved": "7%"}, "dielectric constant κ": {"bar": "missed, with an error in a change of 37% (45% among films), against a bar of 15% and 90% for predicting no change", "least_change_taken_as_resolved": "57%"}, "Tauc gap": {"bar": "missed, with an error in a change of 23%, against a bar of 9% and 39% for predicting no change", "least_change_taken_as_resolved": "26%"}, "mean bond length": {"bar": "missed, with an error in a change of 2.7% among films, against a bar of 2% and 22% for predicting no change", "least_change_taken_as_resolved": "4%"}, "mean coordination number": {"bar": "missed, with an error in a change of 13% (15% among films), against a bar of 10% and 69% for predicting no change", "least_change_taken_as_resolved": "17%"}}}, "atoms_in_the_cell": {"Al": 20, "Hf": 16, "O": 62}, "density_g_per_cm3": 6.425, "youngs_modulus_gpa": 154.954, "mean_coordination": 5.361, "mean_bond_length_angstrom": 1.964, "formation_energy_ev_per_atom": -3.448, "static_dielectric_constant": 13.248, "refractive_index": 1.886, "tauc_gap_ev": 5.789, "bulk_modulus_gpa": 129.115, "shear_modulus_gpa": 59.599, "electronic_dielectric_constant": 3.475, "hse06_gap_between_levels_at_gamma_ev": 5.429, "failures": [], "structure_from_the_learned_potential": {"cubic_cell_side_angstrom": 10.45, "positions_angstrom": {"Al": [[3.382, 2.272, 1.843], [8.826, 4.085, 3.562], [8.605, 0.531, 7.031], [1.0, 0.435, 0.751], [7.087, 8.738, 4.079], [1.062, 6.117, 3.814], [7.924, 8.093, 7.16], [2.875, 3.834, 4.595], [4.923, 5.552, 1.116], [9.301, 6.572, 5.557], [5.513, 3.341, 3.601], [9.233, 9.296, 9.579], [3.059, 7.8, 1.979], [5.867, 0.378, 2.14], [5.459, 6.574, 3.816], [4.304, 9.667, 4.411], [3.47, 1.1, 9.321], [4.893, 8.343, 6.699], [1.746, 10.391, 3.355], [10.037, 8.822, 3.111]], "Hf": [[0.753, 3.33, 1.95], [6.975, 4.267, 6.104], [3.414, 1.364, 6.321], [7.439, 3.218, 1.168], [2.265, 4.054, 9.572], [2.072, 6.186, 6.892], [9.633, 5.206, 8.57], [5.793, 8.989, 9.859], [6.075, 2.147, 8.495], [7.889, 6.851, 1.221], [8.632, 1.045, 3.707], [9.738, 2.087, 9.211], [0.018, 3.205, 6.292], [4.788, 6.047, 8.587], [0.674, 6.882, 0.521], [2.2, 8.899, 8.93]], "O": [[2.536, 7.776, 0.282], [5.985, 6.63, 0.076], [6.396, 2.487, 6.573], [8.842, 6.64, 7.358], [2.564, 0.306, 7.894], [5.253, 8.016, 4.879], [7.986, 7.95, 5.426], [4.036, 2.328, 8.064], [8.405, 5.209, 4.893], [8.707, 3.838, 7.284], [0.817, 2.265, 0.147], [0.842, 9.514, 1.936], [8.832, 3.623, 10.04], [8.859, 9.401, 7.823], [4.341, 6.616, 2.409], [5.907, 10.095, 3.732], [10.114, 1.421, 7.242], [6.219, 5.073, 7.724], [7.253, 2.987, 3.76], [2.461, 0.007, 10.322], [4.167, 8.218, 8.838], [5.657, 5.015, 4.577], [9.554, 2.677, 4.681], [0.062, 0.015, 4.016], [7.355, 1.224, 1.773], [2.675, 3.624, 2.816], [3.133, 9.077, 3.164], [4.315, 2.884, 4.894], [10.441, 7.412, 4.419], [6.318, 8.173, 7.765], [0.245, 5.36, 6.303], [9.352, 2.662, 2.242], [6.244, 3.257, 10.056], [5.206, 0.414, 9.275], [0.319, 8.46, 9.652], [7.767, 8.657, 10.317], [4.853, 1.772, 2.528], [5.236, 9.523, 1.165], [2.903, 0.471, 4.599], [3.357, 2.518, 0.096], [1.952, 2.855, 5.779], [1.841, 1.361, 2.189], [3.202, 4.841, 7.933], [9.643, 7.538, 1.85], [4.095, 6.788, 6.809], [1.12, 4.799, 0.652], [7.89, 1.219, 8.54], [7.978, 0.406, 5.451], [4.546, 10.01, 6.213], [1.781, 8.075, 7.166], [9.865, 0.328, 10.27], [0.614, 3.532, 8.379], [6.861, 7.303, 2.971], [2.412, 5.54, 4.856], [0.124, 4.707, 3.343], [5.585, 4.185, 1.977], [3.82, 5.24, 10.268], [1.665, 6.805, 2.37], [9.188, 6.268, 10.177], [8.133, 4.979, 2.014], [1.108, 5.977, 8.888], [8.389, 9.494, 3.126]]}}, "structure_relaxed_by_dft": {"cubic_cell_side_angstrom": 10.428, "positions_angstrom": {"Al": [[3.351, 2.257, 1.909], [8.833, 4.086, 3.559], [8.563, 0.51, 7.045], [0.976, 0.406, 0.803], [7.074, 8.713, 4.071], [1.054, 6.117, 3.747], [7.89, 8.02, 7.155], [2.836, 3.863, 4.577], [4.897, 5.579, 1.074], [9.268, 6.518, 5.548], [5.501, 3.391, 3.537], [9.206, 9.225, 9.58], [3.046, 7.847, 1.953], [5.857, 0.396, 2.138], [5.434, 6.582, 3.799], [4.329, 9.662, 4.442], [3.428, 1.098, 9.352], [4.864, 8.349, 6.74], [1.769, 10.391, 3.452], [10.035, 8.783, 3.121]], "Hf": [[0.753, 3.331, 1.898], [6.945, 4.063, 5.999], [3.738, 1.503, 6.302], [7.447, 3.241, 1.157], [2.378, 3.992, 9.453], [2.035, 6.197, 6.842], [9.611, 5.136, 8.529], [5.75, 8.939, 9.863], [6.008, 2.186, 8.556], [7.892, 6.844, 1.206], [8.636, 1.046, 3.713], [9.716, 2.033, 9.211], [0.093, 3.109, 6.304], [4.828, 6.02, 8.47], [0.711, 6.831, 0.456], [2.195, 8.943, 8.835]], "O": [[2.56, 7.773, 0.235], [5.95, 6.673, 0.043], [5.966, 2.326, 6.561], [8.844, 6.599, 7.343], [2.679, 0.321, 7.867], [5.252, 8.018, 4.874], [7.977, 7.937, 5.422], [3.882, 2.463, 8.219], [8.348, 5.176, 4.891], [8.637, 3.727, 7.219], [0.779, 2.183, 0.181], [0.867, 9.485, 1.991], [8.832, 3.597, 10.023], [8.745, 9.365, 7.849], [4.325, 6.64, 2.379], [5.923, 10.092, 3.723], [10.1, 1.345, 7.264], [6.174, 4.903, 7.617], [7.22, 2.993, 3.87], [2.417, 0.001, 10.315], [4.151, 8.286, 8.718], [5.66, 5.03, 4.562], [9.584, 2.683, 4.665], [0.071, 0.005, 4.071], [7.337, 1.252, 1.77], [2.638, 3.644, 2.81], [3.127, 9.075, 3.215], [4.303, 2.956, 4.795], [10.404, 7.369, 4.407], [6.289, 7.976, 7.784], [0.22, 5.264, 6.298], [9.308, 2.675, 2.255], [6.234, 3.373, 10.044], [5.192, 0.453, 9.299], [0.321, 8.419, 9.592], [7.725, 8.645, 10.325], [4.868, 1.807, 2.527], [5.189, 9.512, 1.181], [2.983, 0.522, 4.67], [3.325, 2.498, 0.184], [2.03, 2.866, 5.815], [1.824, 1.356, 2.251], [3.205, 4.863, 7.826], [9.643, 7.524, 1.812], [4.065, 6.79, 6.751], [1.176, 4.751, 0.576], [7.826, 1.277, 8.507], [7.94, 0.487, 5.465], [4.673, 10.025, 6.231], [1.74, 8.09, 7.091], [9.81, 0.278, 10.281], [0.604, 3.475, 8.381], [6.849, 7.294, 2.949], [2.372, 5.56, 4.815], [0.112, 4.722, 3.278], [5.592, 4.236, 1.956], [3.854, 5.221, 10.165], [1.672, 6.808, 2.318], [9.162, 6.227, 10.129], [8.122, 4.969, 2.02], [1.099, 5.941, 8.814], [8.391, 9.472, 3.134]]}}, "run_times": ["melt and quench on the learned potential PET-MAD-S 1.6 (with VASP's single points, to correct its pressure), 6 runs (98 to 103 atoms): 5,562 to 8,067 s each on 4 vCPUs (AMD EPYC).", "r²SCAN+rVV10 relaxation in VASP, 6 runs (98 to 103 atoms): 203 to 1,130 s each on 16 vCPUs (AMD EPYC, Intel Xeon).", "r²SCAN response to a field in VASP, 4 runs (98 to 103 atoms): 561 to 1,327 s each on 16 vCPUs (AMD EPYC, Intel Xeon).", "r²SCAN+rVV10 force constants in VASP, 4 runs (98 to 103 atoms): 543 to 728 s each on 16 vCPUs (AMD EPYC, Intel Xeon).", "r²SCAN+rVV10 elastic constants in VASP, 6 runs (98 to 103 atoms): 712 to 1,428 s each on 16 vCPUs (AMD EPYC, Intel Xeon).", "HSE06 levels in VASP, 4 runs (98 to 103 atoms): 159 to 242 s each on 16 vCPUs (AMD EPYC).", "r²SCAN optical spectrum in VASP, 4 runs (98 to 103 atoms): 405 to 629 s each on 16 vCPUs (AMD EPYC, Intel Xeon)."]}